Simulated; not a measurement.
{"formula": "K6PuBr8", "space_group": "R-3", "property": "magnetic ground state among collinear orders", "method": {"name": "r²SCAN+rVV10", "program": "dft", "known_error": "On compounds of Ce, Yb and the actinides in our tests, it told rightly whether a magnet has a net moment or is an antiferromagnet in 29 of 41, and gave moments to 30 of 43 that have no magnetic order."}, "notes": ["The moments are spins alone, and a site's is that within a sphere whose radius is about 0.4 of its atom's shortest bond.", "The values with spin–orbit coupling rest on a further run, with no atom moved and the spins started along c. All the others leave it out. A small change in an actinide's spin doesn't show that the coupling matters little.", "A partly filled 5f shell has several states in r²SCAN, and a calculation can end in one that is up to 0.1 eV per atom above the lowest, with another gap and another ranking of the magnetic orders. In our tests, r²SCAN put plutonium's dihalides, Pu₂Cl₅ and Pu₂Br₅ 50 to 150 meV per atom below mixtures of the metal and the trihalide. That is doubtful, since a study of the phase diagram of Pu and PuCl₃ found no lower chloride (Los Alamos report LADC-5728).", "The moments on plutonium are the spins alone, without the orbital moment, which opposes the spin and is usually as large or larger. The real moments on plutonium, and their order, may be quite different, or they may vanish. With five 5f electrons plutonium's real moment is about 1 μB at most, and with six it is zero, so a larger spin here doesn't mean a larger real moment.", "r²SCAN puts the filled 5f levels of plutonium too high and the empty ones too low, so the real gap may be much wider than r²SCAN's, as it was by 1.5 to 2 eV in our tests of three dioxides.", "With spin–orbit coupling a gap in r²SCAN+rVV10 is usually too narrow, so it needn't be nearer the real one than the gap without."], "caution": "Some of these results are doubtful; see the notes after them.", "values": {"magnetic_order": "ferromagnetic", "kind_of_order_is_decided_in_this_method": false, "net_moment_μB_per_formula_unit": 6.0, "magnetisation_T": 0.13, "site_moments_μB": {"Pu": 5.55}, "with_spin_orbit": {"sizes_of_spin_moments_μB": {"Pu": 5.37}, "net_spin_moment_μB_per_formula_unit": 5.86}, "without_it_on_the_same_k_points": {"sizes_of_spin_moments_μB": {"Pu": 5.55}, "net_spin_moment_μB_per_formula_unit": 6.0}, "list_of_orders": [{"order": "parallel spins", "energy_meV_per_magnetic_atom": 0}, {"order": "spins opposed in 2/3 of the Pu–Pu pairs at 8.51 Å", "energy_meV_per_magnetic_atom": 0.1}, {"order": "spins opposed in all of the Pu–Pu pairs at 8.51 Å", "energy_meV_per_magnetic_atom": 0.6}, {"order": "spins opposed in 1/3 of the Pu–Pu pairs at 8.51 Å", "energy_meV_per_magnetic_atom": 1.3}]}, "structure": {"cell": {"a": 9.647, "c": 19.312}, "sites": [["K", "18f", 0.0142, 0.4022, 0.9211], ["Pu", "3a", 0, 0, 0], ["Br", "6c", 0, 0, 0.3386], ["Br", "18f", 0.0091, 0.2606, 0.088]], "relaxed_in": "r²SCAN+rVV10", "starting_structure": "a calculated one from the Alexandria database"}, "ground_state": {"method": "r²SCAN+rVV10", "program": "dft", "energy_above_hull_meV_per_atom": 43}, "notes_on_the_results": {"notes": ["By their coarse meshes of k-points, the list's energies can be several meV off.", "The magnetic order is undecided, since the lowest states are too close to rank with confidence. One of them has opposed spins and no net moment, and the values are for another. The spins lie 8.5 Å or more apart and hardly couple, so they would be paramagnetic at all but the lowest temperatures.", "This is the lowest state found from four collinear starts. The list's distances and energies, per Pu, are from rougher runs with fewer k-points, on the structure relaxed from parallel spins. With the full k-points, and relaxed only where that promised a gain, the best other state lies 0.2 meV per Pu higher. The gap depends on the order: in r²SCAN+rVV10 and on the same k-points, another state, with opposed spins and no net moment, has a gap that is 0.06 eV wider."]}}